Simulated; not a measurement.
{"formula": "NiAsSe", "space_group": "P2_13", "property": "band gap", "method": {"name": "HSE06, without phonons or spin–orbit coupling", "program": "dft", "known_error": "In our tests HSE06 closed several narrow gaps, of up to 0.3 eV, and an optical one of 0.75 eV. A zero can also be false where the real crystal has a lower symmetry."}, "notes": ["The calculation keeps the crystal's symmetry, so it could miss a gap that needs orbitals or charges to order, or atoms to pair."], "structure": {"cell": {"a": 5.843}, "sites": [["Ni", "4a", 0.0041, 0.0041, 0.0041], ["As", "4a", 0.6218, 0.6218, 0.6218], ["Se", "4a", 0.3795, 0.3795, 0.3795]], "relaxed_in": "r²SCAN", "starting_structure": "a measured one from the Crystallography Open Database"}, "values": {"band_gap_eV": 0.0}, "ground_state": {"method": "r²SCAN", "program": "dft", "energy_above_hull_meV_per_atom": 0, "band_gap_eV": 0.0, "magnetic_order": "none"}, "run_times": {"this_property": ["HSE06 single point with band energies (12 atoms, 5×5×5 k-mesh, bands at 4 k-points): 2.3 min on 16 vCPUs (AMD EPYC).", "HSE06 single point (12 atoms, 5×5×5 k-mesh): 42 s on 16 vCPUs (AMD EPYC).", "Together these used 47 vCPU-minutes."]}}